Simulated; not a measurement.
{"step": "Ga–H + H on an anion → bare Ga + H₂, in a cell of charge +1", "site": "a dangling bond on Ga, backed by two Sb and one O", "place": "0.2 Å into the GaSb from interface 1, the upper cation-terminated (001) face of GaSb under Al₂O₃", "stack": "Al₂O₃ on Ga-terminated GaSb(001)", "model": "The clean cell has 256 atoms and is 12.3 × 12.3 Å in the plane. It repeats 16 Å of GaSb and 12 Å of amorphous Al₂O₃, with no vacuum. The cell is a periodic stack of 16 Å of GaSb(001), at its own r²SCAN lattice in the plane, and 12 Å of amorphous Al₂O₃, of about 3.1 g/cm³. The channel's two faces have 34 Ga–O and 3 Ga–H bonds. Three of the crystal's own bonds beside them have opened. The film has just enough oxygen to close every shell. The learned potentials NEP89 and PET-MAD melted the film and cooled it over about 110 ps, with restraints that kept the faces' chosen bonds, the layers and a small dipole, and kept it from crystallising. It was chosen from several such quenches for a clean gap and a weak field in the channel, in r²SCAN. r²SCAN made and undid 12 defects in it, to let it settle, and relaxed its atoms and its period. A real interface has many local structures, and this is only one model.", "method": "Plane-wave PAW DFT in our DFT code, with waves that fade out about a cutoff of 510 eV and end at 561, the one k-point (¼, ¼, ¼) and 0.01 eV of Gaussian smearing. A model of springs sketched routes for this step, with its possible partners and the sides from which they meet. A learned potential followed those, and proposed 4 routes. The meta-GGA r²SCAN took a single point at each one's top, and relaxed the ends of each, with all atoms free in a fixed lattice. It ran a climbing-image nudged elastic band of five inner images on 2 of them, and the one with about the lowest top is given, with a preference for the named bonds and for low ends. The screened hybrid HSE06 then relaxed that route's ends and band again. The values in the double range-separated hybrid HISS are single points on HSE06's structures. A charge's periodic images are removed by this study's own solution of Komsa and Pasquarello's model for layered dielectrics. A band edge is the bulk's in the same functional, lined up by the potential in its layer. Every functional's start, top and end were solved with a search for lower electronic states. This is one step at one site of one model, and another mechanism can be lower. The energies have no vibrations, tunnelling or temperature.", "known_errors": "Against 10 measured activation energies of H₂'s reaction with dangling bonds and of the H's loss, with zero-point terms, HSE06 was 0.35 eV off on average (16% of their size). That missed our marks, but beat predicting no change between like cases. The others' mean misses were: HISS 0.36 eV (17%), r²SCAN 0.39 eV (18%). At the Si and Ge of a channel, its barriers counted from H₂ in the gas were on average 0.33 eV too low (21%), and its energies to free an H atom 0.48 eV too high (18%). Some of the measured barriers count from H₂ dissolved in the oxide, which could move that first error by 0.1 eV (6%) either way. Those are all in Si, SiGe, SiC or SiO₂, and no other material's, passivant's or step's energy was checked. This stack's HSE06 barrier for holes from GaSb into amorphous Al₂O₃, as a mean over its interfaces, is 0.21 eV (7%) over the median of 2 laboratories' measurements. In 162 cases drawn at random, a wider search from another seed found a top over 0.1 eV lower in r²SCAN for 11, by up to 1.05 eV (65% of its barrier). In 124 cases, VASP's r²SCAN barrier on the same structures differed by 0.01 eV on average (0.9%). A site alone was relaxed once from the clean stack's structure, with no search for lower forms. ", "notes": ["In r²SCAN another route's start, with the reactants placed otherwise, lies 0.55 eV under this one's, so the barrier from there is that much higher."], "conventions": "The reaction energy is the end's less the start's. Each is this route's own local minimum, with the reactants or the products side by side, and their lowest form can lie well under it. Atoms keep their numbers in the clean stack, but for added ones and the site's own H, which follow those, and z runs across the layers. Each near atom is given in one periodic image, so a bond may cross the cell's edge. An IAO charge is an atom's charge in our DFT code's intrinsic atomic orbitals. This thin cell's gap is wider than the bulk's, so it can hold a carrier on atoms that it would leave in a thick layer.", "bonds_in_HSE06": {"broken": ["Ga82–H257", "O89–Al173", "O193–H258"], "formed": ["H257–H258"]}, "barrier_eV": {"HSE06": 0.36, "HISS": 0.45, "r²SCAN": 0.27}, "reverse_barrier_eV": {"HSE06": 0.22, "HISS": 0.33, "r²SCAN": 0.14}, "reaction_energy_eV": {"HSE06": 0.15, "HISS": 0.12, "r²SCAN": 0.13}, "eV over the neutral dangling bond alone, H₂ in the gas and a hole at the valence edge of GaSb": {"start": {"HSE06": -0.2, "HISS": -0.45, "r²SCAN": 0.07}, "top": {"HSE06": 0.16, "HISS": 0.0, "r²SCAN": 0.34}, "end": {"HSE06": -0.06, "HISS": -0.33, "r²SCAN": 0.2}}, "agreement_of_the_functionals": {"spread_of_the_barrier": "0.18 eV, or 50% of HSE06's barrier", "all_give_the_reaction_energy_one_sign": true}, "paths": {"HSE06": {"distance_along_it_angstrom": [0.0, 0.24, 0.81, 1.16, 1.25, 1.56, 2.2], "uncorrected_energy_eV": [0.0, 0.02, 0.37, 0.27, 0.25, 0.19, 0.16], "lengths_angstrom": {"Ga82–H257": [1.58, 1.59, 1.75, 1.9, 1.92, 1.99, 2.06], "O89–Al173": [2.08, 2.08, 2.22, 2.3, 2.34, 2.51, 2.8], "O193–H258": [0.99, 1.0, 1.37, 1.68, 1.75, 1.92, 2.15], "H257–H258": [1.54, 1.44, 0.91, 0.79, 0.78, 0.77, 0.76]}}, "r²SCAN": {"distance_along_it_angstrom": [0.0, 0.35, 0.71, 1.01, 1.29, 1.61, 1.86], "uncorrected_energy_eV": [0.0, 0.05, 0.28, 0.22, 0.18, 0.15, 0.14], "lengths_angstrom": {"Ga82–H257": [1.58, 1.6, 1.75, 1.86, 1.94, 1.98, 2.02], "O89–Al173": [2.07, 2.12, 2.16, 2.23, 2.35, 2.55, 2.67], "O193–H258": [1.0, 1.04, 1.38, 1.65, 1.84, 1.95, 2.04], "H257–H258": [1.5, 1.29, 0.9, 0.8, 0.77, 0.76, 0.76]}}}, "hydrogen's_vibrations_in_r²SCAN": {"moving_atoms_with_all_others_held": ["H257", "H258"], "harmonic_modes_per_cm": {"start": [582, 734, 971, 1092, 1849, 2924], "top": [129, 513, 1034, 1162, 1481, 2105], "end": [225, 410, 474, 705, 852, 4056]}, "note": "The top's unstable mode needs atoms that are held here, so it isn't among these, and the top's zero-point term keeps a mode too many.", "zero_point_energy_to_add_eV": {"barrier": {"H": -0.107, "D": -0.076}, "reverse_barrier": {"H": -0.019, "D": -0.013}, "reaction_energy": {"H": -0.089, "D": -0.063}}}, "rates": {"about": "Estimates as (kT/h) exp(−barrier/kT), with any zero-point term above, and with no entropy or tunnelling. They are for atoms that already lie as at that end, so the supply of a reactant isn't in them. A barrier under 0.15 eV has none, nor has a path with no top between its ends, or an end that is held or that lies over a dip. The isotope ratio is from the harmonic partition functions of the modes above. An error of 0.1 eV is a factor of 18 at 125 °C, and of 6 at 400 °C.", "forward at 125 °C": {"log10_per_second": {"HSE06": 9.7, "HISS": 8.6, "r²SCAN": 10.9}, "spread_in_decades": 2.3, "rate_over_that_with_D_for_every_moving_H": 2.0}, "forward at 400 °C": {"log10_per_second": {"HSE06": 11.3, "HISS": 10.6, "r²SCAN": 11.9}, "spread_in_decades": 1.3, "rate_over_that_with_D_for_every_moving_H": 1.4}, "reverse at 125 °C": {"log10_per_second": {"HSE06": 10.4, "HISS": 9.0}, "spread_in_decades": 1.4, "rate_over_that_with_D_for_every_moving_H": 1.4}, "reverse at 400 °C": {"log10_per_second": {"HSE06": 11.6, "HISS": 10.8}, "spread_in_decades": 0.8, "rate_over_that_with_D_for_every_moving_H": 1.4}}, "electrons_in_HSE06": {"gap of GaSb, eV": 0.56, "start": {"iao_charges": {"H257": -0.17, "H258": 0.39, "Ga82": 0.3, "O193": -0.73}}, "top": {"iao_charges": {"H257": -0.13, "H258": 0.25, "Ga82": 0.41, "O193": -0.82}}, "end": {"iao_charges": {"H257": 0.0, "H258": 0.12, "Ga82": 0.44, "O193": -0.91}}}, "ends_in_HSE06": {"start": [{"atom": "H257", "bonds_angstrom": {"Ga82": 1.584}}, {"atom": "H258", "bonds_angstrom": {"O193": 0.991}}, {"atom": "Ga82", "bonds_angstrom": {"H257": 1.584, "O89": 1.871, "Sb74": 2.692, "Sb73": 2.754}, "bond_angles_degrees": [101.5, 101.9, 104.0, 116.1, 116.1, 116.8]}, {"atom": "O193", "bonds_angstrom": {"H258": 0.991, "Al247": 1.917, "Al202": 1.937, "Al181": 1.983}, "bond_angles_degrees": [90.3, 106.9, 107.8, 109.6, 120.1, 120.9]}], "end": [{"atom": "H257", "bonds_angstrom": {"H258": 0.758}}, {"atom": "H258", "bonds_angstrom": {"H257": 0.758}}, {"atom": "Ga82", "bonds_angstrom": {"O89": 1.792, "Sb74": 2.621, "Sb73": 2.635}, "bond_angles_degrees": [117.8, 118.5, 119.5]}, {"atom": "O193", "bonds_angstrom": {"Al202": 1.777, "Al247": 1.804, "Al181": 1.845}, "bond_angles_degrees": [93.1, 109.0, 110.2]}]}, "near_atoms_in_HSE06_angstrom": {"start": {"H258": [-0.26, 0.09, 0.27], "H257": [0.95, -0.4, -0.54], "O193": [-0.97, 0.43, 0.88], "Ga82": [0.45, -1.24, -1.79], "Al202": [-0.79, -0.53, 2.55], "O89": [-0.8, -2.38, -0.99], "O140": [0.78, 2.36, 0.99], "O155": [-0.39, -2.03, 1.81], "Al247": [-2.8, 0.42, 0.32], "O115": [2.63, 0.09, 1.09], "Al181": [-1.1, 2.36, 1.3], "Al205": [1.76, 1.28, 2.04], "O252": [0.62, 0.41, 3.08], "O150": [-2.93, -1.28, 0.33], "O208": [2.53, 1.87, -1.21], "O95": [-1.57, 2.93, -0.38], "Al173": [-1.83, -2.77, 0.78], "Al119": [3.5, 0.58, -0.42], "Sb73": [-0.58, 0.73, -3.42], "O176": [-2.83, 1.66, 1.55], "Al213": [2.86, -1.63, 1.66], "O117": [-2.08, -0.2, 3.63], "O190": [4.02, -0.85, -1.19], "Ga81": [-1.89, -3.42, -2.06], "Sb74": [2.36, -2.39, -3.28]}, "top, those over 0.1 Å from the start": {"H258": [0.0, 0.0, 0.0], "H257": [0.72, -0.24, -0.51], "Ga82": [0.34, -1.2, -1.93], "Al202": [-0.79, -0.45, 2.45]}, "end, those over 0.1 Å from the start": {"H258": [0.47, -0.28, -0.43], "H257": [1.05, -0.02, -0.84], "O193": [-0.98, 0.51, 0.94], "Ga82": [0.42, -1.22, -2.39], "Al202": [-0.8, -0.41, 2.45], "O89": [-0.64, -2.21, -1.33], "O155": [-0.47, -2.02, 1.87], "Al247": [-2.68, 0.38, 0.37], "O150": [-2.92, -1.32, 0.43], "Al173": [-1.96, -2.82, 1.06], "Sb73": [-0.61, 0.89, -3.57], "O176": [-2.95, 1.69, 1.51], "Sb74": [2.53, -2.38, -3.43]}}, "other_routes_in_r²SCAN": ["Its top lies 0.06 eV over the given one's."], "run_times": ["r²SCAN relaxation in our DFT code (256 atoms): 137 s on 16 vCPUs (AMD EPYC).", "r²SCAN single point with a search for lower states in our DFT code, 4 runs (256 to 257 atoms): 99 to 147 s each on 32 vCPUs (AMD EPYC, Intel Xeon).", "sketches of the reaction's routes from a model of springs: 4 s on 2 vCPUs (AMD EPYC).", "searches for saddles and their ends with a learned potential, and not DFT (257 atoms): 62 s on one shared H100.", "r²SCAN single point in our DFT code, 4 runs (257 atoms): 75 to 95 s each on 16 vCPUs (AMD EPYC).", "r²SCAN relaxation of a reaction's end in our DFT code, 8 runs (257 atoms): 126 to 718 s each on 16 vCPUs (AMD EPYC, Intel Xeon).", "r²SCAN elastic band in our DFT code, 2 runs (257 atoms): 552 to 1,139 s each on 32 vCPUs (Intel Xeon).", "r²SCAN relaxation of a reaction's end in our DFT code (255 atoms): 19 s on one H100.", "r²SCAN single point with a search for lower states in our DFT code (255 atoms): 32 s on one H100.", "HSE06 relaxation in our DFT code (256 atoms): 346 s on 32 vCPUs (AMD EPYC).", "HSE06 single point with a search for lower states in our DFT code (256 atoms): 52 s on one H200.", "HSE06 relaxation of a reaction's end in our DFT code, 2 runs (257 atoms): 309 to 332 s each on 32 vCPUs (AMD EPYC, Intel Xeon).", "HSE06 elastic band in our DFT code (257 atoms): 131 s on one H100.", "HSE06 single point with a search for lower states in our DFT code, 4 runs (255 to 257 atoms): 49 to 91 s each on one H100.", "HSE06 relaxation of a reaction's end in our DFT code (255 atoms): 35 s on one H100.", "HISS single point with a search for lower states in our DFT code, 4 runs (255 to 257 atoms): 64 to 91 s each on one H100.", "HISS single point with a search for lower states in our DFT code (256 atoms): 76 s on one H200.", "r²SCAN displacements of hydrogen in our DFT code, 3 runs (257 atoms): 609 to 976 s each on 16 vCPUs (Intel Xeon)."]}